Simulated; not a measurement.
{"formula": "BaF2", "space_group": "Fm-3m", "property": "relaxed structure and ground state", "method": {"name": "optB88-vdW", "program": "VASP 6.6.1", "in_general": "The crystal is relaxed with density functional theory in VASP, a plane-wave PAW code, using optB88-vdW, a nonlocal van der Waals functional, with spin. DFT starts from a learned potential's guess (PET-MAD or PET-OMat) where that lies near the starting structure, and from the starting structure too where the guess goes far. A few collinear magnetic orders are tried wherever a moment survives, and the relaxation keeps the starting symmetry unless such an order lowers it. All this is at 0 K, for perfectly ordered crystals, without zero-point energy, spin–orbit coupling or a Hubbard U. VASP gives the energies, forces and stresses, and our own optimiser moves the atoms and the cell, with the stress corrected for the finite cutoff."}, "structure": {"cell": {"a": 6.196}, "sites": [["Ba", "4a", 0, 0, 0], ["F", "8c", 0.25, 0.25, 0.25]], "relaxed_in": "optB88-vdW", "starting_structure": "a measured one from the Crystallography Open Database", "before_relaxation": {"space_group": "Fm-3m", "cell": {"a": 6.2}, "sites": [["Ba", "4a", 0, 0, 0], ["F", "8c", 0.25, 0.25, 0.25]]}}, "values": {"volume_Å3_per_atom": 19.82, "density_g_per_cm3": 4.9, "formation_energy_eV_per_atom": -4.126, "band_gap_eV": 6.68, "least_direct_gap_eV": 6.78, "magnetic_order": "none"}, "measured": ["Measured at an unlisted temperature: a = 6.200 Å (Wyckoff, Crystal Structures, volume 1, 1963; COD 9009004). The relaxed volume is 0.2% smaller."], "notes_on_the_results": {"notes": ["Relaxed BaF₂: space group Fm-3m, 3 atoms in the primitive cell, 19.82 Å³ per atom, 4.90 g/cm³", "Neighbours: Ba has 8 F at 2.68 Å [BaF₈ cube]. F has 4 Ba at 2.68 Å.", "Formation energy: −4.126 eV per atom, from bcc Ba (space group Im-3m) and F₂ molecules.", "Magnetism: no moments survive from a start with parallel spins.", "Band gap (optB88-vdW): 6.68 eV, indirect, from a point near k = (0.46, 0.46, 0) to Γ. The least direct gap is 6.78 eV, at Γ. Here k is in the reciprocal axes of the conventional cell."]}, "run_times": {"this_calculation": ["VASP, optB88-vdW single point, 2 runs (3 atoms): 15 s (4×4×4 k-mesh, spin-polarised, light settings) and 16 s (7×7×7 k-mesh) on 16 vCPUs (Intel Xeon).", "The learned potential PET-OMat, finite-difference Hessian to precondition DFT's relaxation (3 atoms): 6 s on 4 vCPUs (AMD EPYC).", "VASP, optB88-vdW relaxation (3 atoms, 4×4×4 k-mesh, 3 steps): 19 s on 16 vCPUs (AMD EPYC).", "VASP, optB88-vdW single point with band energies (3 atoms, 6×6×6 k-mesh, bands at 57 k-points): 17 s on 16 vCPUs (AMD EPYC).", "Together these used 18 vCPU-minutes."]}}